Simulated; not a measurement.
{"formula": "Ca2NbWO6", "space_group": "P2_1/c", "property": "lattice thermal conductivity", "of": {"temperature_K": 600}, "method": {"name": "the phonons' Boltzmann equation with three-phonon, four-phonon and isotope scattering but none by spins, and wave-like tunnelling between branches, on forces from r²SCAN+U", "program": "The DFT code, phono3py 4.13 and FourPhonon 1.3, with our own scripts for the force constants", "known_error": "In our test of r²SCAN near 300 K on 7 crystals with such strongly damped phonons, it was typically a factor of 1.4 from the measured value, and mostly too low. None of those was a metal or a magnet, or held hydrogen."}, "notes": ["The crystal is taken as perfectly ordered, and any mixing of its elements on one kind of site, as in a solid solution, would usually lower the conductivity, and greatly if their masses differ widely.", "The conductivity is a mean over directions, for the perfect lattice as it is at 0 K, whether or not that survives to this temperature.", "The force constants were fitted to the forces in 70 randomly displaced supercells, with Born charges found by perturbation theory with PBEsol+U, on the crystal as relaxed in that, with a U of 6.2 eV on W.", "The forces are those of the antiferromagnetic state that was calculated, at 0 K. Heat that the spins carry is left out, and so is their scattering of phonons. That scattering would lower the lattice's part, above all where the spins are disordered. In our test at 300 K, MnF₂, MnO and MnTe, and NiO and Fe₂O₃ with a U, came out at 0.7 to 1.4 times their measured conductivities, but Cr₂O₃ at 3.4 times.", "The strongest bonds set the cubic forces' share, which says little of a loosely held atom.", "The carriers' medians are weighted by the heat that each mode carries, and that of the free path needn't be the product of the other two. These medians follow whichever modes still carry the heat, so more scattering can raise them.", "Branches are counted from the lowest at each wavevector.", "The phonons' mesh has 315 wavevectors, and a listed mode's share of the heat is that of all its equivalent wavevectors together. The modes nearest Γ also stand for the longer waves that the mesh misses, so their shares, and those of the lowest frequencies, depend on the mesh.", "Tunnelling between branches is in the conductivity, and is left out of the shares of the heat and of the medians.", "An element's sites are numbered in the order in which the structure lists them.", "The heat capacity and the diffusivity too are the vibrations' alone.", "Wavevectors q are in the reciprocal axes of the conventional cell.", "The values leave out spin–orbit coupling.", "The remaining notes are on the crystal's structure and ground state.", "The gap in r²SCAN+U may be too narrow, but a U on Mo or W can also open a gap in a crystal that is really a metal.", "The magnetic orders were compared without spin–orbit coupling, which is strong on W, and can change which is lowest.", "r²SCAN+U can choose the wrong magnetic order, or give one to a crystal that really has none."], "caution": "Some of these results are doubtful; see the notes after them.", "values": {"conductivity_W_per_m_K": 2.8, "conductivity_by_axis_W_per_m_K": {"a": 2.9, "b": 2.8, "c": 2.8}, "isotopically_pure_conductivity_W_per_m_K": 2.8, "conductivity_in_100_nm_grains_W_per_m_K": 2.4, "conductivity_by_axis_within_one_100_nm_grain_W_per_m_K": {"a": 2.5, "b": 2.5, "c": 2.4}, "frequency_below_which_heat_is_carried_in_100_nm_grains_cm-1": {"50%": 79, "90%": 277}, "percent_of_heat_by_the_lowest_three_branches_in_100_nm_grains": 70, "lattice_thermal_diffusivity_mm2_per_s": 0.89, "isochoric_heat_capacity_MJ_per_m3_K": 3.17, "heat_carriers": {"median_free_path_nm": 15, "median_speed_km_per_s": 3.3, "median_lifetime_ps": 3.7, "percent_of_heat_capacity_that_carries_half_the_heat": 0.55}, "frequency_below_which_heat_is_carried_cm-1": {"50%": 71, "90%": 227}, "percent_of_heat_by_frequency_cm-1": {"0 to 50": 29, "50 to 100": 45, "100 to 150": 10, "150 to 200": 4, "200 to 250": 2, "250 to 300": 2, "300 to 350": 1, "350 to 400": 1, "over 400": 4}, "percent_of_heat_by_branch": {"1": 27, "2": 25, "3": 24, "4": 3, "5": 2, "6": 1, "7 to 60": 18}, "modes_that_carry_the_most_heat": [{"branch": 3, "at": "q = (1/9, 0, −1/45)", "equivalent_wavevectors": 2, "frequency_cm-1": 49, "speed_km_per_s": 6.1, "lifetime_ps": 9.8, "percent_of_heat": 3.1}, {"branch": 3, "at": "q = (0, 1/7, 0)", "equivalent_wavevectors": 2, "frequency_cm-1": 58, "speed_km_per_s": 6.7, "lifetime_ps": 6.4, "percent_of_heat": 2.9}, {"branch": 3, "at": "q = (1/9, 1/7, −2/9)", "equivalent_wavevectors": 4, "frequency_cm-1": 79, "speed_km_per_s": 6.3, "lifetime_ps": 4.5, "percent_of_heat": 2.8}, {"branch": 3, "at": "q = (0, 1/7, 1/5)", "equivalent_wavevectors": 4, "frequency_cm-1": 79, "speed_km_per_s": 6.1, "lifetime_ps": 4.4, "percent_of_heat": 2.7}, {"branch": 3, "at": "q = (1/9, 1/7, −1/45)", "equivalent_wavevectors": 4, "frequency_cm-1": 81, "speed_km_per_s": 6.4, "lifetime_ps": 3.8, "percent_of_heat": 2.5}, {"branch": 3, "at": "q = (1/9, 0, −2/9)", "equivalent_wavevectors": 2, "frequency_cm-1": 52, "speed_km_per_s": 6.2, "lifetime_ps": 6.8, "percent_of_heat": 2.4}, {"branch": 3, "at": "q = (0, 0, 1/5)", "equivalent_wavevectors": 2, "frequency_cm-1": 60, "speed_km_per_s": 6.8, "lifetime_ps": 5.4, "percent_of_heat": 2.3}, {"branch": 1, "at": "q = (1/9, 0, −1/45)", "equivalent_wavevectors": 2, "frequency_cm-1": 26, "speed_km_per_s": 3.8, "lifetime_ps": 18, "percent_of_heat": 2.2}], "heat_capacity_weighted_anharmonic_linewidth_percent_of_frequency": 5.1, "cubic_forces_at_classical_thermal_displacements_percent_of_harmonic": 22, "four_phonon_percent_of_heat_carrying_phonons_scattering": 15, "tunnelling_percent_of_conductivity": 26}, "structure": {"cell": {"a": 5.48, "b": 5.682, "c": 9.602, "beta": 125.04}, "sites": [["Ca", "4e", 0.2401, 0.0526, 0.7523], ["Nb", "2a", 0, 0, 0], ["W", "2d", 0.5, 0, 0.5], ["O", "4e", 0.1364, 0.2109, 0.4452], ["O", "4e", 0.2485, 0.6935, 0.4538], ["O", "4e", 0.3403, 0.0368, 0.243]], "relaxed_in": "r²SCAN+U (U = 3 eV on W)", "starting_structure": "a guess, made by putting other elements into a known structure and scaling its cell"}, "ground_state": {"method": "r²SCAN+U", "program": "dft", "energy_above_hull_meV_per_atom": 63, "magnetic_order": "antiferromagnetic"}, "notes_on_the_results": {"notes": ["The conductivity would be 15% higher without four-phonon scattering, and unchanged in the relaxation-time approximation.", "Our own correction for the longest sound waves, which phono3py's mesh samples poorly, gives 13% of the conductivity.", "The grains' walls are taken to scatter every phonon. The conductivity in grains includes 0.73 W/(m K) of tunnelling, which was calculated again with the walls' scattering added to the modes' widths. The values by axis within one grain include tunnelling.", "Tunnelling isn't calculated again for the mean values without four-phonon scattering and with one isotope of each element, but is held at 0.73 W/(m K).", "By the fitted force constants, the lowest optical mode at Γ is 97 cm⁻¹, moving the atoms mostly along a, with 46% of its kinetic energy on W, 21% on Nb, 21% on O (11% on O2) and 11% on Ca; and the lowest mode of the waves that double the cell, at q = (0, 0, 1/2), is 62 cm⁻¹, moving the atoms mostly along a, with 43% of its kinetic energy on W, 21% on O, 21% on Nb and 15% on Ca. A mode can be low because its atoms are heavy, so these shares needn't show which atom is held most loosely.", "At 600 K its phonons are strongly damped. Heat then also shifts their frequencies, which is left out, and can change the value by a third or more.", "A separate calculation of its harmonic spectrum, by frozen waves, found no imaginary mode at its own wavevectors.", "The remaining notes are on the crystal's structure and ground state.", "The lowest calculated mixture of competing phases rests on the fitted energy of W, with which that metal's compounds are usually off by 0.1 eV for each of its atoms, and seldom by over 0.3. Alloys and other metal-rich compounds of W are left out in r²SCAN+U, and one of them might lower the mixture.", "In rougher runs, whose k-points may differ, another magnetic order lies only 0.1 meV per W above the one that is given, and has a gap in r²SCAN+U that is about 0.4 eV wider.", "A non-collinear magnetic order, of which none was calculated, is likely to be lower."]}, "run_times": {"this_property": ["Drawing of randomly displaced supercells: 2 s on 4 vCPUs (AMD EPYC).", "r²SCAN+U single point, 74 runs (spin-polarised): from 12 s (60 atoms, 2×2×2 k-mesh) to 2.9 min (100 atoms, 12 k-points) on 16 vCPUs, summing to 59 min.", "PBEsol+U single point (20 atoms, 36 k-points, spin-polarised): 15 s on 4 vCPUs (AMD EPYC).", "PBEsol+U single point (20 atoms, 160 k-points, spin-polarised): 14 s on 16 vCPUs (AMD EPYC).", "PBEsol+U relaxation (20 atoms, 36 k-points, spin-polarised, 5 steps): 10 s on 16 vCPUs (AMD EPYC).", "PBEsol+U single point with band energies, 3 runs (20 atoms, 160 k-points, spin-polarised): from 18 s (bands at 17 k-points) to 32 s (bands at 61 k-points) on 16 vCPUs, summing to 81 s.", "PBEsol+U DFPT permittivity and Born charges with their ground state (20 atoms, 72 k-points, further k-points of its own for the field's response, spin-polarised): 70 s on 16 vCPUs (AMD EPYC).", "phono3py and FourPhonon, phonon Boltzmann transport with three-phonon scattering and randomly sampled four-phonon processes, after a fit of force constants to given forces (20 atoms, 315 three-phonon q-points): 5.9 min on 16 vCPUs (AMD EPYC).", "Together these used 18 vCPU-hours."]}}